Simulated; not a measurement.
{"formula": "C13H14N2O6", "space_group": "P1", "property": "effective masses", "method": {"name": "r²SCAN+rVV10 without spin–orbit coupling or phonons, as the bare bands' conductivity masses, averaged over each edge's carriers at 300 K", "program": "The DFT code and BoltzTraP2 26.3.1"}, "notes": ["A carrier's mass is the harmonic mean over directions.", "The distance to the next band is the least at one k-point, among the states within 0.1 eV of the edge.", "Values are capped at 50 mₑ. A heavier mass is only rough, and the interpolation's noise can make it far too light.", "Coordinates of k are in the reciprocal axes of the conventional cell."], "caution": "The crystal's structure or ground state is in some doubt; see the notes after the results.", "values": {"electron_mass_mₑ": 7.5, "electron_masses_by_direction_mₑ": {"at 5° from a": 2.8, "along [111]": 27, "at 3° from [01−1]": "over 50"}, "electron_density_of_states_mass_mₑ": 9.8, "effective_density_of_conduction_states_at_300_K_per_cm3": 7.7e+20, "conduction_bottom_at": "zone-boundary point k = (0, 0.5, 0)", "distance_to_the_next_conduction_band_eV": 2.02, "hole_mass_mₑ": 3.5, "hole_masses_by_direction_mₑ": {"at 12° from a": 1.5, "at 13° from the normal to the ab plane": 7.0, "at 15° from b": 30}, "hole_density_of_states_mass_mₑ": 5.2, "effective_density_of_valence_states_at_300_K_per_cm3": 3e+20, "valence_top_at": "zone-boundary point k = (0, 0.5, 0)", "distance_to_the_next_valence_band_eV": 0.61}, "structure": {"cell": {"a": 5.457, "b": 8.091, "c": 8.032, "alpha": 96.52, "beta": 107.73, "gamma": 103.75}, "sites": [["C", "1a", 0, 0, 0], ["C", "1a", 0.0169, 0.8429, 0.0499], ["C", "1a", 0.1158, 0.0606, 0.8749], ["C", "1a", 0.1549, 0.7474, 0.9797], ["C", "1a", 0.1723, 0.269, 0.6944], ["C", "1a", 0.2543, 0.9636, 0.8052], ["C", "1a", 0.274, 0.8085, 0.8595], ["C", "1a", 0.4839, 0.4227, 0.2786], ["C", "1a", 0.5248, 0.1671, 0.372], ["C", "1a", 0.5558, 0.6742, 0.5219], ["C", "1a", 0.6236, 0.3386, 0.1722], ["C", "1a", 0.6499, 0.1834, 0.2369], ["C", "1a", 0.6784, 0.5922, 0.4001], ["H", "1a", 0.0638, 0.6221, 0.4767], ["H", "1a", 0.0844, 0.167, 0.5743], ["H", "1a", 0.1016, 0.3815, 0.6687], ["H", "1a", 0.1649, 0.6241, 0.0167], ["H", "1a", 0.3448, 1.0081, 0.7096], ["H", "1a", 0.2977, 0.4425, 0.1953], ["H", "1a", 0.3831, 0.7338, 0.8062], ["H", "1a", 0.3911, 0.303, 0.7374], ["H", "1a", 0.3742, 0.837, 0.415], ["H", "1a", 0.5012, 0.5827, 0.604], ["H", "1a", 0.7062, 0.7911, 0.6102], ["H", "1a", 0.7228, 0.681, 0.3124], ["H", "1a", 0.8477, 0.2125, 0.0127], ["H", "1a", 0.9213, 0.7972, 0.1425], ["O", "1a", 0.0812, 0.2121, 0.8338], ["O", "1a", 0.3215, 0.7138, 0.4202], ["O", "1a", 0.417, 0.3004, 0.3875], ["O", "1a", 0.5034, 0.0578, 0.4632], ["O", "1a", 0.7098, 0.3997, 0.0605], ["O", "1a", 0.91, 0.5559, 0.5048], ["N", "1a", 0.7732, 0.0722, 0.1915], ["N", "1a", 0.8701, 0.1051, 0.0666]], "relaxed_in": "r²SCAN+rVV10", "starting_structure": "a measured one from the Crystallography Open Database"}, "ground_state": {"method": "r²SCAN+rVV10", "program": "dft", "energy_above_hull_meV_per_atom": 278, "magnetic_order": "none"}, "notes_on_the_results": {"notes": ["Electrons, whose edge lies at the zone-boundary point k = (0, 0.5, 0): 2.77 mₑ at 5° from a, 26.9 along [111] and 570 at 3° from [01−1], with a harmonic mean of 7.51. Their density-of-states mass, with all bands and valleys, is 9.81 mₑ. At the edge's own wavevector, the next band lies 2.15 eV higher. Among the states within 0.1 eV of the edge, that vertical distance falls to about 2.02 eV.", "The remaining notes are on the crystal's structure and ground state.", "Its volume ends 7% smaller than in the measured structure from which it began. The calculation leaves out thermal and zero-point expansion.", "In our tests on crystals of molecules, so narrow a gap in r²SCAN+rVV10 was typically 25 to 40% narrower than HSE06's, which may itself be too narrow."], "on_the_method": {"known_error": "We have no test on crystals of molecules or on bands as narrow as its electrons' and holes', whose masses depend strongly on the functional, and whose real carriers often hop as small polarons."}}, "run_times": {"this_property": ["r²SCAN+rVV10 single point with band energies, 5 runs (35 atoms, 40 k-points): from 12 s (bands at 98 k-points) to 36 s (bands at 320 k-points) on 16 vCPUs (AMD EPYC), summing to 2.0 min.", "BoltzTraP2, band interpolation and Boltzmann transport (35 atoms, 2 bands, 416 irreducible k-points): 6 s on 4 vCPUs (AMD EPYC).", "Together these used 32 vCPU-minutes."]}}